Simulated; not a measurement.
{"formula": "Hf2NbVGe2", "space_group": "Immm", "property": "relaxed structure and formation energy", "method": {"name": "r²SCAN", "program": "dft", "known_error": "On alloys and other crystals with few anions or none in our tests, it missed measured formation enthalpies by 0.05 eV per atom and volumes by 1.5% on average. Its competing phases and elements may have used one too. Put on one zero, their energies agreed within 0.13 meV per atom in nine of ten, but about one magnetic run in fifty ended in another state."}, "notes": ["A learned potential took the relaxation's first steps, and DFT finished it. No distortion of lower symmetry was looked for, except any that an order of spins or orbitals brings, so the crystal may be unstable against one.", "The values with spin–orbit coupling rest on a further run, with no atom moved. All the others leave it out.", "The hull is built from a list of measured and predicted phases of these elements, in the same method. Most of those were relaxed by a learned potential and then loosely by DFT, which in a few left the potential's cell as it was.", "In our tests the cohesive energies of 22 transition metals missed by 0.4 eV per atom on average, and a compound carries its elements' errors in proportion.", "The states at the Fermi level are averaged over about 0.1 eV.", "Our list of phases has no other structure of this formula, so none was compared."], "values": {"formation_energy_eV_per_atom": -0.692, "energy_above_hull_meV_per_atom": 3, "cohesive_energy_eV_per_atom": 5.96, "band_gap_eV": 0.0, "states_at_fermi_level_per_eV_per_atom": 0.42, "unenhanced_sommerfeld_coefficient_mJ_per_K2_per_mol_of_atoms": 1.0, "density_g_per_cm3": 10.34, "volume_Å3_per_atom": 17.29, "magnetic_order": "none", "list_of_orders": [{"order": "parallel spins (0.3 μB on V)", "energy_meV_per_magnetic_atom": -0.9}, {"order": "no moments", "energy_meV_per_magnetic_atom": 0}], "formation_energy_with_spin_orbit_eV_per_atom": -0.693, "band_gap_with_spin_orbit_eV": 0.0, "states_at_fermi_level_with_spin_orbit_per_eV_per_atom": 0.43, "dimensions_of_bonding": 3, "is_polar": false, "nearest_neighbours_Å": {"V–Ge": 2.66, "Nb–V": 2.67, "Hf–Ge": 2.75}, "neighbours": {"Hf": "5 Ge (4 at 2.75 and 1 at 2.78 Å), 2 Nb at 3.17 Å, 2 V at 3.24 Å and 6 Hf (4 at 3.41 and 2 at 3.65 Å)", "Nb": "4 V at 2.67 Å, 4 Ge at 2.74 Å and 4 Hf at 3.17 Å [distorted cuboctahedron]", "V": "4 Ge at 2.66 Å, 4 Nb at 2.67 Å and 4 Hf at 3.24 Å", "Ge": "2 V at 2.66 Å, 2 Nb at 2.74 Å and 5 Hf (4 at 2.75 and 1 at 2.78 Å)"}, "shortest_distances_of_other_pairs_Å": {"Nb–Nb": 3.65, "V–V": 3.65, "Ge–Ge": 3.65}, "lowest_mixture_of_other_formulas": [{"formula": "HfNbGe", "space_group": "Pnma", "share_of_atoms": 0.5, "formation_energy_eV_per_atom": -0.696, "structure_is_by_analogy": true}, {"formula": "HfVGe", "space_group": "P4/nmm", "share_of_atoms": 0.5, "formation_energy_eV_per_atom": -0.695, "structure_is_from": "the Materials Project"}], "energy_above_that_mixture_meV_per_atom": 3}, "structure": {"cell": {"a": 3.65, "b": 3.886, "c": 14.625}, "sites": [["Hf", "4i", 0, 0, 0.1775], ["Nb", "2b", 0, 0.5, 0.5], ["V", "2d", 0.5, 0, 0.5], ["Ge", "4i", 0, 0, 0.3679]], "relaxed_in": "r²SCAN", "before_relaxation": {"source": "a calculated one from the Open Quantum Materials Database", "space_group": "Immm", "cell": {"a": 3.662, "b": 3.903, "c": 14.674}, "sites": [["Hf", "4i", 0, 0, 0.1776], ["Nb", "2b", 0, 0.5, 0.5], ["V", "2d", 0.5, 0, 0.5], ["Ge", "4i", 0, 0, 0.3677]]}}, "notes_on_the_results": {"notes": ["The formation energy is relative to hcp Hf, bcc Nb, bcc V and diamond Ge.", "The relaxed crystal is itself among the listed phases, one from OQMD.", "This is the lowest state found from seven collinear starts. The list's distances and energies, per V, are from rougher runs with fewer k-points, on the structure relaxed from parallel spins. With the two compared states relaxed and with the full k-points, the lowest of them loses its moments."]}, "run_times": {"relaxation_and_ground_state": ["The learned potential PET-OMat, first guess at the structure, which DFT may not use (6 atoms): 10 s on 4 vCPUs (Intel Xeon).", "r²SCAN single point, 10 runs: from 11 s (6 atoms, 320 k-points, light settings) to 43 s (12 atoms, 160 k-points, spin-polarised, light settings) on 4 vCPUs (AMD EPYC), summing to 2.8 min.", "r²SCAN single point, 5 runs (spin-polarised): from 14 s (6 atoms, 972 k-points) to 23 s (12 atoms, 486 k-points) on 16 vCPUs (AMD EPYC), summing to 96 s.", "r²SCAN relaxation, 4 runs: from 11 s (6 atoms, 972 k-points, 4 steps) to 26 s (12 atoms, 486 k-points, 4 steps) on 16 vCPUs (AMD EPYC), summing to 63 s.", "r²SCAN single point, 2 runs (12 atoms, 200 k-points, spin-polarised, light settings): 21 to 29 s each on 16 vCPUs (AMD EPYC).", "r²SCAN single point with band energies (6 atoms, 480 k-points, bands at 327 k-points): 10 s on 16 vCPUs (AMD EPYC).", "r²SCAN single point with density of states (6 atoms, 243 k-points, 1,944-point k-mesh for the density of states): 24 s on 4 vCPUs (AMD EPYC).", "r²SCAN+SOC single point with density of states (6 atoms, 243 k-points, 1,944-point k-mesh for the density of states): 29 s on 16 vCPUs (AMD EPYC).", "Together these used 80 vCPU-minutes."]}}